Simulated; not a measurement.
{"formula": "Rb2RhF8", "space_group": "C2/m", "property": "refractive index and optical absorption", "method": {"name": "r²SCAN by independent particles, moved to HSE06's gap, without excitons, local fields, phonons or spin–orbit coupling", "program": "dft", "known_error": "We have no test on magnets, and in our tests on 54 other crystals with direct gaps over 1.2 eV, it missed the refractive index measured below the gap by 3% on average."}, "notes": ["The onsets share the error of HSE06's gap. In our one test on a magnet of a 4d or 5d metal HSE06's gap was about 2 eV wider than the measured one, and in 44 magnetic insulators of 3d metals it missed by 0.7 eV on average.", "The remaining notes are on the crystal's structure and ground state.", "r²SCAN can choose the wrong magnetic order, or give one to a crystal that really has none."], "caution": "Some of these results are doubtful; see the notes after them.", "structure": {"cell": {"a": 11.535, "b": 8.257, "c": 5.07, "beta": 114.02}, "sites": [["Rb", "4i", 0.3282, 0, 0.6998], ["Rh", "2a", 0, 0, 0], ["F", "4i", 0.094, 0, 0.7831], ["F", "4i", 0.4329, 0, 0.3017], ["F", "8j", 0.1092, 0.1599, 0.2394]], "relaxed_in": "r²SCAN", "starting_structure": "a calculated one from the Alexandria database"}, "values": {"refractive_index_at_long_wavelengths": 1.57, "electronic_permittivity": 2.46, "refractive_index_at_589_nm": 1.63, "refractive_index_at_589_nm_by_polarisation": {"at 3° from b": 1.55, "at 14° from a": 1.62, "at 38° from c": 1.7}, "birefringence_at_long_wavelengths": 0.122, "birefringence_at_589_nm": 0.143, "abbe_number": null, "onset_of_direct_absorption_at_1_per_μm_eV": 2.34, "onset_above_band_gap_eV": 0.22, "onset_of_direct_absorption_at_10_per_μm_eV": 4.35, "direct_absorption_at_589_nm_per_μm": 0, "efficiency_of_an_ideal_solar_cell_0.5_μm_thick_by_direct_absorption_percent": 5.3}, "ground_state": {"method": "r²SCAN", "program": "dft", "energy_above_hull_meV_per_atom": 40, "magnetic_order": "ferrimagnetic", "kind_of_order_is_decided_in_this_method": false}, "notes_on_the_results": {"notes": ["Every transition is moved up by 1.63 eV, which makes the least direct gap 2.12 eV, as in HSE06. That is also its band gap.", "The transition across r²SCAN's least direct gap is forbidden or nearly so: its Kane energy 2|p|²/m is under 0.01 eV. The first transition at that point whose mean Kane energy is 1 eV or more lies 3.06 eV higher.", "Some polarisation reaches 1 per μm at 2.33 eV, and each has done so by 2.60 eV. But they don't all reach it at once until 3.22 eV.", "Up to 9 eV, the mean ε₂, smoothed by 0.1 eV, has 8 peaks, of which the lowest in energy and the most prominent are 0.37 at 3.3 eV, 3.2 at 5.2 eV, 3.7 at 7.7 eV and 5.6 at 8.9 eV.", "The mean index rises by 0.0620 from 656 to 486 nm, for an Abbe number of 10.1, which doesn't count, since the crystal absorbs at or near those wavelengths.", "The mean indices, the absorption, its onsets and the efficiency are from n and k averaged over the three principal polarisations, whose permittivities are the eigenvalues of the complex tensor. The electronic permittivity is the mean of those eigenvalues in the static limit, and so needn't be the mean index squared.", "Sunlight (AM1.5G) offers 12.1 mA/cm² above the band gap of 2.12 eV, of which a film 500 nm thick on a mirror, with no reflection at its front, absorbs 3.2. With only the radiative loss of a perfect absorber with that gap, a film's efficiency would be 5.3%. That is as uncertain as the absorption near the edge.", "At photon energies where a polarisation has a negative ε₁ and an ε₂ under 0.05, it reflects light and hardly absorbs it, so its k counts as zero in the absorption, the onsets and the efficiency.", "The shift exceeds the gap that it corrects, so the strength of the absorption near the edge is uncertain. Where that absorption is strong, the index is uncertain too, even at long wavelengths. In a magnet one shift for all transitions is crude, and those within an ion's own shell, which colour many such crystals, are missing.", "The remaining notes are on the crystal's structure and ground state.", "The magnetic order is undecided, since the lowest states are too close to rank with confidence.", "Without a U, the gap in r²SCAN of a compound with moments on an open d shell can be several times too narrow.", "The ground state leaves out spin–orbit coupling, which is strong on Rh, and can change or remove the moments, and with them the order and any gap."]}, "run_times": {"this_property": ["HSE06 single point with band energies (22 atoms, 18 k-points, bands at 8 k-points, spin-polarised): 4.4 min on 16 vCPUs (Intel Xeon).", "PBEsol+U single point (22 atoms, 8 k-points, spin-polarised): 19 s on 4 vCPUs (Intel Xeon).", "PBEsol+U single point, 5 runs (22 atoms, 8 k-points, spin-polarised): 6 to 15 s each on 16 vCPUs (Intel Xeon), summing to 44 s.", "PBEsol+U search for the lowest filling of the orbitals (22 atoms, 8 k-points, spin-polarised, light settings): 92 s on 4 vCPUs (Intel Xeon).", "HSE06 single point with band energies (22 atoms, 18 k-points, bands at 8 k-points, spin-polarised): 18 min on 16 vCPUs (Intel Xeon).", "r²SCAN single point with independent-particle optics (22 atoms, 96 k-points, 95 empty bands, k·p interpolation between the k-points, spin-polarised): 1.7 h on 16 vCPUs (Intel Xeon).", "r²SCAN single point with independent-particle optics (22 atoms, 96 k-points, 1 k-point for the optics, 37 empty bands, spin-polarised): 10 min on 4 vCPUs (Intel Xeon).", "Together these used 35 vCPU-hours."]}}